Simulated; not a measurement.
{"step": "CH2C(C)C(C)CH2* → 2 CH2CC*", "face": "RuAl(110)", "about": "Part of a network of reactions for the thermal atomic layer deposition of RuAl on itself. The slab was cut from the crystal at rev-vdW-DF2's lattice (a = 2.993 Å), and is 6.3 Å thick, with its lowest 50% of atoms held and Al and Ru outermost. In rev-vdW-DF2 its surface energy is 42% above that of the lowest face that was tried, (100), at chemical potentials midway between those of the film's equilibria with its two neighbouring solids. In rev-vdW-DF2's tests of this slab with Cl, CO and an adatom, a finer k-mesh than the energies' moved an energy of adsorption by up to 0.007 eV (0.4%), a wider cell (where the site was the same) by 0.01 eV (0.6%), and more held layers by 0.05 eV (2.7%), where the percentages are of those energies' mean size. The clean slab has no moment in rev-vdW-DF2, but r²SCAN+rVV10 has a magnetic state that is 1 meV an atom lower, which isn't used.", "method": "Plane-wave PAW DFT in our DFT code. rev-vdW-DF2 made the structures and vibrations, from starts that learned potentials proposed, and r²SCAN+rVV10, optB88-vdW and RPBE are single points on those structures. optB88-vdW is close kin to rev-vdW-DF2, so their agreement shows little, and RPBE has no dispersion, so it binds large fragments too weakly. A star marks what is adsorbed. Each fragment is alone in its cell on a clean face, where a film that grows is crowded and rough. Energies are electronic, with no zero-point energy unless they say so. The slab is Al32Ru32, with its lowest 32 atoms held, in a cell of 1.01 nm² by 25 Å, with a dipole correction. Its k-mesh is 2×2 shifted for structures and 3×3 for energies, which are extrapolated from a Gaussian smearing of 0.2 eV. Each energy had a search for lower electronic states. rev-vdW-DF2's also tested for a magnet, and the other methods have spin only where it found one. Wavenumbers are with the slab held still, so by the reduced mass the stretch of a bond to one of its atoms is too low, by up to about half where that atom is much the lighter. Reactants and products are each at their lowest found, and apart, from runs that aren't among those timed here. Atoms count as bonded within 1.22 times the sum of their covalent radii plus 0.1 Å, and hollows of different stacking aren't told apart.", "search": "The learned potential PET-MAD began 18 scans and 40 guesses with the bonds half made, and refined the lowest, which it also tried at 24 other places. Another learned potential climbed from 32 copies of the lowest tops. DFT tried 4 of the lowest paths, and a lower one may exist. Moves between sites and conformers are taken to be faster than the step. One calculator jumped between all these structures, which is the likely cause of any warning on its trajectory's energy.", "known_errors": ["Against 15 barriers of small molecules on Ru, Rh, Ir and NiAl, derived from measurements (three are those of functionals that match molecular beams, one of them RPBE), the mean absolute error was 0.41 eV (46% of the mean size) in rev-vdW-DF2, 0.50 (55%) in r²SCAN+rVV10, 0.35 (39%) in optB88-vdW and 0.16 (18%) in RPBE. On average rev-vdW-DF2 put the 7 from the gas 0.56 eV (77%) too low, the 5 splittings on the surface 0.29 eV (31%) too low and the 3 recombinations 0.28 eV (22%) too high. In rev-vdW-DF2, 29 differences between them of over 0.2 eV (0.87 on average) were 58% off, and 86% had the right sign. So rev-vdW-DF2 missed our pass mark (0.2 eV and 25%, with differences under 50% off and 85% right in sign). RPBE met it. Trends between faces are barely tested. No measured case had a halogen, a precursor or a large ligand, or was on Mo or a silicide.", "A random 162 steps were searched again on PET-MAD alone, about three times as hard and from another seed. In rev-vdW-DF2 its top was over 0.1 eV lower (about 14% of a typical barrier) in 24, and that much higher in 11. Only 10 of the lower ones were converged saddles that lead to the products, and those were at most 0.5 eV lower.", "As a test of the program alone, VASP made r²SCAN+rVV10 single points on the same structures for 1099 steps of smaller fragments without spin. Its barriers differed from our DFT code's by a mean 0.004 eV (0.6% of their mean size), and by at most 0.03."], "outcome": "The top is a saddle that was converged on DFT's forces, with a negative curvature along its mode. DFT relaxations from its two sides gave the structures before and after it. Those could stop at 0.05 eV/Å, so either may be a shelf and no true minimum.", "top_above_the_reactants_eV": {"rev-vdW-DF2": 1.01, "r²SCAN+rVV10": 1.03, "optB88-vdW": 0.95, "RPBE": 0.95, "range": "0.08 eV, 8% of their mean size (0.08 eV without RPBE)"}, "reaction_energy_eV": {"rev-vdW-DF2": 0.53, "r²SCAN+rVV10": 0.52, "optB88-vdW": 0.47, "RPBE": 0.47, "range": "0.06 eV, 12% of their mean size (0.06 eV without RPBE)", "signs": "agree"}, "rates": {"about": "By transition-state theory, at kT/h over the highest in free energy of the top and the two sides, with no tunnelling, diffusion or count of equivalent paths. Where two fragments meet, a constant is per site, and is to be multiplied by both coverages. The adsorbate's atoms vibrate harmonically on a rigid slab, with imaginary modes and those under 50 cm⁻¹ raised to that, which understates the entropy of what is loosely bound.", "°C": [200, 300, 400], "forward": {"rev-vdW-DF2_zero_point_change_to_the_top_eV": -0.08, "rev-vdW-DF2_prefactor_over_the_top_at_300_°C_per_s": "4.3e+13", "log10_rate_constant_per_s": {"rev-vdW-DF2": [3.6, 5.5, 6.8], "r²SCAN+rVV10": [3.4, 5.3, 6.6], "optB88-vdW": [4.3, 6.0, 7.2], "RPBE": [4.2, 6.0, 7.2], "range": [0.9, 0.7, 0.6], "range_without_RPBE": [0.9, 0.7, 0.6]}}, "backward": {"rev-vdW-DF2_zero_point_change_to_the_top_eV": 0.0, "rev-vdW-DF2_prefactor_over_the_top_at_300_°C_per_s": "3.2e+12", "log10_rate_constant_per_s": {"rev-vdW-DF2": [7.3, 8.2, 8.9], "r²SCAN+rVV10": [7.0, 8.0, 8.7], "optB88-vdW": [7.4, 8.3, 8.9], "RPBE": [7.3, 8.2, 8.9], "range": [0.4, 0.3, 0.2], "range_without_RPBE": [0.4, 0.3, 0.2]}}}, "in_rev-vdW-DF2": {"apart": {"CH2C(C)C(C)CH2*": "C to 1 Al and 2 Ru (×2); C to 1 Ru (×4)", "CH2CC*": "C to 2 Al and 1 Ru (×2); C to 1 Ru"}, "along_the_path": {"before": {"eV_against_the_top_on_the_structures_mesh": -1.02, "parting_C2–C6_Å": 1.52, "bonded": "C to 1 Al and 2 Ru (×2); C to 1 Ru (×4)"}, "top": {"eV_against_the_top_on_the_structures_mesh": 0.0, "parting_C2–C6_Å": 2.41, "bonded": "C to 1 Al and 2 Ru (×2); C to 1 Ru (×4)"}, "after": {"eV_against_the_top_on_the_structures_mesh": -0.15, "parting_C2–C6_Å": 3.37, "bonded": "C to 1 Al and 2 Ru (×2); C to 1 Ru (×4)"}}, "at_the_top": {"bonds_to_the_slab_Å": {"C1–Ru(s)": [1.89, 2.24], "C1–Al(s)": [2.27], "C2–Ru(s)": [2.17], "C3–Ru(s)": [2.27], "C6–Ru(s)": [2.17], "C7–Ru(s)": [1.89, 2.24], "C7–Al(s)": [2.27], "C8–Ru(s)": [2.27]}, "own_bonds_Å": {"C1–C2": 1.34, "C2–C3": 1.41, "C6–C7": 1.34, "C6–C8": 1.41}, "bader_charge_e": -1.69, "bader_charges_e": {"C1": -0.58, "C2": -0.28, "C3": -0.08, "C6": -0.28, "C7": -0.58, "C8": -0.08}, "work_function_eV": {"clean": 4.91, "with_it": 4.56}, "d_band_centre_of_the_bonded_atoms_when_clean_eV": -0.83, "largest_move_of_a_slab_atom_Å": 0.24, "wavenumbers_cm-1": "221i 114 176 206 240 269 287 299 344 376 433 453 488 510 678 696 877 887 990 995 1062 1084 1411 1432 1524 1560 3011 3013 3082 3088", "structure_Å": "C1 0.00 0.00 1.42; C2 -1.03 -0.61 2.02; C3 -1.34 -1.93 2.38; H4 -2.36 -2.21 2.66; H5 -0.57 -2.51 2.90; C6 -3.00 0.79 2.02; C7 -2.77 1.96 1.42; C8 -4.15 0.06 2.38; H9 -4.07 -0.99 2.66; H10 -4.94 0.60 2.91; Al(s) -1.53 0.77 -0.07; Ru(s) -0.73 -1.74 0.20; Ru(s) 1.06 0.75 0.04; Ru(s) -4.16 0.69 0.20; Ru(s) -2.42 3.21 0.04"}}, "run_times": ["a search for a fragment's poses with the learned potential PET-MAD (74 atoms): 470 s on 16 vCPUs (AMD EPYC).", "a search for a step's saddles with the learned potential PET-MAD (74 atoms): 225 s on 16 vCPUs (Intel Xeon).", "rev-vdW-DF2 search for a saddle and its ends in our DFT code, with the learned potential PET-MAD choosing the steps, 2 runs (74 atoms): 447 to 453 s each on 16 vCPUs (AMD EPYC, Intel Xeon).", "rev-vdW-DF2 relaxation of a slab in our DFT code (64 atoms): 22 s on 16 vCPUs (AMD EPYC).", "rev-vdW-DF2 single point on a slab in our DFT code, with a search for lower electronic states, 3 runs (64 to 74 atoms): 15 to 615 s each on 16 vCPUs (AMD EPYC, Intel Xeon).", "r²SCAN+rVV10 single point on a slab in our DFT code, with a search for lower electronic states, 2 runs (64 to 74 atoms): 141 to 202 s each on 16 vCPUs (AMD EPYC, Intel Xeon).", "optB88-vdW single point on a slab in our DFT code, with a search for lower electronic states, 2 runs (64 to 74 atoms): 29 to 43 s each on 16 vCPUs (AMD EPYC, Intel Xeon).", "RPBE single point on a slab in our DFT code, with a search for lower electronic states, 2 runs (64 to 74 atoms): 24 to 92 s each on 16 vCPUs (AMD EPYC, Intel Xeon).", "searches for saddles and their ends with a learned potential, and not DFT (74 atoms): 8 s on one shared H100.", "rev-vdW-DF2 force constants of an adsorbate by finite differences in our DFT code, 2 runs (74 atoms): 296 to 600 s each on 16 vCPUs (AMD EPYC, Intel Xeon)."]}